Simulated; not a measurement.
{"formula": "YSc4Mg5", "space_group": "P4/mmm", "property": "Bader charges", "method": {"name": "r²SCAN, with Bader's analysis of the density", "program": "our DFT code", "known_error": "In our tests on over 100 crystals, our DFT code's and VASP's mean charges of an element differed by 0.01 e in the median, and by about 0.3 e at most, in perchlorates, where our DFT code's match a calculation with all the electrons."}, "notes": ["Sites are numbered by element in the order of the structure's list, and are given only where an element's atoms differ by 0.05 e or more.", "A Bader charge is not an oxidation state: in a salt it's usually smaller, and in an alloy it also counts how the atoms share the space.", "Our own script averages the atoms' charges, and gives any maximum of the density on a bond between two like atoms of a non-metal or metalloid to those atoms.", "Electrons between the atoms, as in an electride, count as an atom's unless the density has a maximum there."], "caution": "The crystal's structure or ground state is in some doubt; see the notes after the results.", "structure": {"cell": {"a": 3.62, "c": 18.453}, "sites": [["Y", "1a", 0, 0, 0], ["Sc", "2g", 0, 0, 0.209], ["Sc", "2g", 0, 0, 0.4032], ["Mg", "1d", 0.5, 0.5, 0.5], ["Mg", "2h", 0.5, 0.5, 0.1126], ["Mg", "2h", 0.5, 0.5, 0.3057]], "relaxed_in": "r²SCAN", "starting_structure": "a calculated one from the Alexandria database"}, "values": {"mean_charges_e": {"Y": 0.98, "Sc": 0.9, "Mg": -0.92}, "charges_of_unlike_sites_e": {"Mg1": -0.91, "Mg2": -0.97, "Mg3": -0.86}, "mean_basin_volumes_Å3": {"Y": 23.4, "Sc": 18.6, "Mg": 28.8}}, "ground_state": {"method": "r²SCAN", "program": "our DFT code", "energy_above_hull_meV_per_atom": 7, "magnetic_order": "ferrimagnetic", "kind_of_order_is_decided_in_this_method": false}, "notes_on_the_results": {"notes": ["The remaining notes are on the crystal's structure and ground state.", "The magnetic order is undecided, since the lowest states are too close to rank with confidence. DFT often gives a metal weak moments that the real one lacks, so this one's may not be real."]}, "run_times": {"this_property": ["Our DFT code, r²SCAN single point with Bader charges (20 atoms, 200 k-points, spin-polarised): 2.0 min on 16 vCPUs (AMD EPYC)."]}}